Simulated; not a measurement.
{"formula": "KCdMnCl5", "space_group": "C2/c", "property": "effective masses", "method": {"name": "r²SCAN+U+rVV10 without spin–orbit coupling or phonons, as the bare bands' conductivity masses, averaged over each edge's carriers at 300 K", "program": "The DFT code and BoltzTraP2 26.3.1"}, "notes": ["A carrier's mass is the harmonic mean over directions.", "The distance to the next band is the least at one k-point, among the states within 0.1 eV of the edge.", "The moments are held in their order, which a real crystal may have lost at 300 K. Another order, even of nearly the same energy, can halve or double a heavy mass.", "Values are capped at 50 mₑ. A heavier mass is only rough, and the interpolation's noise can make it far too light.", "These masses can depend strongly on the U, and with the same U two codes differed by a quarter in one of our tests. Real carriers in such a crystal may hop as small polarons, which are left out.", "The remaining notes are on the crystal's structure and ground state.", "In our tests on five chlorides and bromides, the gap in r²SCAN with a U was up to 1.5 eV too narrow.", "r²SCAN+U+rVV10 can choose the wrong magnetic order, or give one to a crystal that really has none."], "caution": "Some of these results are doubtful; see the notes after them.", "values": {"electron_mass_mₑ": 0.59, "electron_masses_by_direction_mₑ": {"at 16° from c": 0.48, "along b": 0.65, "at 16° from the normal to the bc plane": 0.68}, "electron_density_of_states_mass_mₑ": 0.57, "effective_density_of_conduction_states_at_300_K_per_cm3": 1.1e+19, "distance_to_the_next_conduction_band_of_its_spin_eV": 0.49, "hole_mass_mₑ": 4.2, "hole_masses_by_direction_mₑ": {"at 9° from the normal to the bc plane": 1.7, "at 9° from c": 9.3, "along b": "over 50"}, "hole_density_of_states_mass_mₑ": 4.6, "effective_density_of_valence_states_at_300_K_per_cm3": 2.5e+20, "distance_to_the_next_valence_band_of_its_spin_eV": 0.03}, "structure": {"cell": {"a": 8.599, "b": 11.783, "c": 9.247, "beta": 111.35}, "sites": [["K", "4e", 0, 0.3483, 0.25], ["Cd", "4a", 0, 0, 0], ["Mn", "4e", 0, 0.6834, 0.25], ["Cl", "4e", 0, 0.0853, 0.25], ["Cl", "8f", 0.1243, 0.2024, 0.6126], ["Cl", "8f", 0.1824, 0.4336, 0.9498]], "relaxed_in": "r²SCAN+U+rVV10 (U = 1.7 eV on Mn)", "starting_structure": "a calculated one from the Alexandria database"}, "ground_state": {"method": "r²SCAN+U+rVV10", "program": "dft", "energy_above_hull_meV_per_atom": 51, "magnetic_order": "antiferromagnetic"}, "notes_on_the_results": {"notes": ["Holes: 1.67 mₑ at 9° from the normal to the bc plane, 9.30 at 9° from c and 130 along b, with a harmonic mean of 4.21. Their density-of-states mass, with all bands and valleys, is 4.57 mₑ. At the edge's own wavevector, the next band of its spin lies 0.14 eV lower. Among the states within 0.1 eV of the edge, that vertical distance falls to about 0.03 eV.", "The magnetic cell is twice as large as the crystal's primitive cell. That folds the bands, so the next band can be the same one, brought from another wavevector."], "on_the_method": {"known_error": "We have no test on magnets or on bands as narrow as its holes', whose masses depend strongly on the functional and the U, and whose real carriers often hop as small polarons."}}, "run_times": {"this_property": ["r²SCAN+U+rVV10 single point with band energies, 7 runs (32 atoms, 48 k-points, spin-polarised): from 75 s (bands at 139 k-points) to 5.7 min (bands at 160 k-points) on 16 vCPUs, summing to 24 min.", "BoltzTraP2, band interpolation and Boltzmann transport (32 atoms, 18 bands, 323 irreducible k-points): 4 s on 4 vCPUs (Intel Xeon).", "Together these used 6.5 vCPU-hours."]}}